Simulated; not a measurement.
{"formula": "CdSnAs2", "space_group": "I-42d", "property": "the elastic constants, and the bulk, shear and Young's moduli", "method": {"name": "small strains, starting from the crystal as relaxed in r²SCAN+rVV10", "program": "our DFT code", "run_in": "r²SCAN+rVV10", "as_run": ["Our DFT code strained the relaxed crystal, in r²SCAN+rVV10."], "in_general": "The cell is strained slightly along each independent direction, its atoms are relaxed, and the elastic constants are read from the stresses, in the ground state's own method and magnetic order. The moduli are Hill's means for a dense polycrystal at 0 K. They say how a perfect crystal gives at first, and nothing of when it yields or breaks. Our DFT code, VASP or ABINIT gives the forces and stresses, and our own scripts fit the constants to them. Outside our DFT code they also relax the atoms, and they correct VASP's stress for its cutoff."}, "notes": ["Our DFT code strained the relaxed crystal, in r²SCAN+rVV10."], "values": {"bulk_modulus_in_GPa": 58, "shear_modulus_in_GPa": 25, "Young's_modulus_in_GPa": 66}, "structure": {"cell": {"a": 6.115, "c": 11.967}, "sites": [["Cd", "4a", 0, 0, 0], ["Sn", "4b", 0, 0, 0.5], ["As", "8d", 0.2541, 0.25, 0.125]], "relaxed_in": "r²SCAN+rVV10", "starting_structure": "a calculated one from the Materials Project"}, "notes_on_the_results": {"notes": ["Elastic constants in GPa (atoms relaxed under strains of about 2%, x along a and y in the plane of a and b): C₁₁ = 79.6, C₁₂ = 46.8, C₁₃ = 47.4, C₃₃ = 77.3, C₄₄ = 35.2, C₆₆ = 34.0.", "A polycrystal, by Hill's mean: bulk modulus 57.7 GPa, shear modulus 25.3 GPa, Young's modulus 66.3 GPa, Poisson's ratio 0.31."]}, "run_times": {"this_calculation": ["Our DFT code, r²SCAN+rVV10 relaxation in a fixed cell for the elastic constants, 4 runs (8 atoms, 11×11×11 k-mesh): from 2.0 min (6 steps) to 3.3 min (5 steps) on 16 vCPUs (AMD EPYC), summing to 10 min."]}}